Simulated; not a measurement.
{"series": "Ions by the loss of H from SiHₙ(NiPr2), in the gas", "what_changes": "the number of H ligands, n", "about": "These values are gathered from the members' own records, and the series may have further members that aren't given here. A pair of members is compared in the methods that have both. The methods disagree on it if two put it in opposite orders, each by more than any stated margin, and it's otherwise too close to tell if one is within that margin. Signs are counted likewise. A percentage is null where the mean size is within the margin. Agreement between methods doesn't show that they're right.", "quantities": [{"quantity": "the threshold at 0 K of dissociative attachment, with the electron on what is lost, in eV", "methods_and_checks": ["A threshold is the least energy that an electron has to bring for the parts at rest, with no barrier or resonance calculated, and a negative one means that the step gives out energy. Single points in PySCF, in a triple-zeta basis with diffuse functions (quadruple zeta for CCSD(T)), on ωB97X-D3(BJ) structures, with a shared spin–orbit shift and, unless the value is vertical, zero-point energy. A member may never have been made. Each ion has the lowest form that any start reached. Other isomers weren't searched for, and may lie lower. Thresholds of attachment aren't checked against measurements."], "members": [{"member": "e⁻ + SiH(NiPr2) → Si(NiPr2) + H⁻", "ωB97M-V": 2.51, "PBE0-D3(BJ)": 2.47, "r²SCAN-D4": 2.39, "B2GP-PLYP-D3(BJ)": 2.62, "CCSD(T)": 2.5}, {"member": "e⁻ + SiH2(NiPr2) → SiH(NiPr2) + H⁻", "ωB97M-V": 1.27, "PBE0-D3(BJ)": 1.62, "r²SCAN-D4": 1.66, "B2GP-PLYP-D3(BJ)": 1.6, "CCSD(T)": 1.37}, {"member": "e⁻ + SiH3(NiPr2) → SiH2(NiPr2) + H⁻", "ωB97M-V": 3.03, "PBE0-D3(BJ)": 2.97, "r²SCAN-D4": 2.88, "B2GP-PLYP-D3(BJ)": 3.17, "CCSD(T)": 3.06}], "agreement": {"margin": 0.05, "all methods": {"on_each_member's_sign": {"agree": 3, "disagree": 0}, "on_each_pair's_order": {"agree": 3, "disagree": 0}}, "PBE0-D3(BJ) against ωB97M-V": {"on_each_member's_sign": {"agree": 3, "disagree": 0}, "on_each_pair's_order": {"agree": 3, "disagree": 0}, "mean_difference": 0.0833, "mean_absolute_difference_as_percent_of_the_mean_size": 6.6, "mean_absolute_difference_in_changes_between_members_as_percent_of_their_mean_size": 23.3}, "r²SCAN-D4 against ωB97M-V": {"on_each_member's_sign": {"agree": 3, "disagree": 0}, "on_each_pair's_order": {"agree": 3, "disagree": 0}, "mean_difference": 0.04, "mean_absolute_difference_as_percent_of_the_mean_size": 9.7, "mean_absolute_difference_in_changes_between_members_as_percent_of_their_mean_size": 30.7}, "B2GP-PLYP-D3(BJ) against ωB97M-V": {"on_each_member's_sign": {"agree": 3, "disagree": 0}, "on_each_pair's_order": {"agree": 3, "disagree": 0}, "mean_difference": 0.193, "mean_absolute_difference_as_percent_of_the_mean_size": 8.5, "mean_absolute_difference_in_changes_between_members_as_percent_of_their_mean_size": 12.5}, "CCSD(T) against ωB97M-V": {"on_each_member's_sign": {"agree": 3, "disagree": 0}, "on_each_pair's_order": {"agree": 3, "disagree": 0}, "mean_difference": 0.04, "mean_absolute_difference_as_percent_of_the_mean_size": 2.1, "mean_absolute_difference_in_changes_between_members_as_percent_of_their_mean_size": 6.2}}}, {"quantity": "the threshold at 0 K of dissociative ionisation, in eV", "methods_and_checks": ["A threshold is the least energy that an electron has to bring for the parts at rest, with no barrier or resonance calculated, and a negative one means that the step gives out energy. Single points in PySCF, in a triple-zeta basis with diffuse functions (quadruple zeta for CCSD(T)), on ωB97X-D3(BJ) structures, with a shared spin–orbit shift and, unless the value is vertical, zero-point energy. A member may never have been made. Each ion has the lowest form that any start reached. Other isomers weren't searched for, and may lie lower. The check that follows covers only the members that are marked as within it. On 16 measured thresholds of dissociative ionisation (of halomethanes, three hydrides and three carbonyls), ωB97M-V is off by a mean of 0.25 eV (2.1%), which passes the limit of 3% that was set beforehand, as do its trends."], "members": [{"member": "e⁻ + SiH(NiPr2) → Si(NiPr2)⁺ + H + 2 e⁻", "ωB97M-V": 8.93, "PBE0-D3(BJ)": 8.93, "r²SCAN-D4": 9.02, "B2GP-PLYP-D3(BJ)": 8.95, "CCSD(T)": 9.12}, {"member": "e⁻ + SiH2(NiPr2) → SiH(NiPr2)⁺ + H + 2 e⁻", "ωB97M-V": 9.77, "PBE0-D3(BJ)": 9.73, "r²SCAN-D4": 9.76, "B2GP-PLYP-D3(BJ)": 9.7, "CCSD(T)": 9.84}, {"member": "e⁻ + SiH3(NiPr2) → SiH2(NiPr2)⁺ + H + 2 e⁻", "ωB97M-V": 9.71, "PBE0-D3(BJ)": 9.64, "r²SCAN-D4": 9.67, "B2GP-PLYP-D3(BJ)": 9.58, "CCSD(T)": 9.74}], "agreement": {"margin": 0.05, "all methods": {"on_each_member's_sign": {"agree": 3, "disagree": 0}, "on_each_pair's_order": {"agree": 3, "disagree": 0}}, "PBE0-D3(BJ) against ωB97M-V": {"on_each_member's_sign": {"agree": 3, "disagree": 0}, "on_each_pair's_order": {"agree": 3, "disagree": 0}, "mean_difference": -0.0367, "mean_absolute_difference_as_percent_of_the_mean_size": 0.4, "mean_absolute_difference_in_changes_between_members_as_percent_of_their_mean_size": 8.3}, "r²SCAN-D4 against ωB97M-V": {"on_each_member's_sign": {"agree": 3, "disagree": 0}, "on_each_pair's_order": {"agree": 3, "disagree": 0}, "mean_difference": 0.0133, "mean_absolute_difference_as_percent_of_the_mean_size": 0.5, "mean_absolute_difference_in_changes_between_members_as_percent_of_their_mean_size": 15.5}, "B2GP-PLYP-D3(BJ) against ωB97M-V": {"on_each_member's_sign": {"agree": 3, "disagree": 0}, "on_each_pair's_order": {"agree": 3, "disagree": 0}, "mean_difference": -0.06, "mean_absolute_difference_as_percent_of_the_mean_size": 0.8, "mean_absolute_difference_in_changes_between_members_as_percent_of_their_mean_size": 17.9}, "CCSD(T) against ωB97M-V": {"on_each_member's_sign": {"agree": 3, "disagree": 0}, "on_each_pair's_order": {"agree": 3, "disagree": 0}, "mean_difference": 0.0967, "mean_absolute_difference_as_percent_of_the_mean_size": 1.0, "mean_absolute_difference_in_changes_between_members_as_percent_of_their_mean_size": 19.0}}}, {"quantity": "the threshold at 0 K of dissociative attachment, with the electron on what remains, in eV", "methods_and_checks": ["A threshold is the least energy that an electron has to bring for the parts at rest, with no barrier or resonance calculated, and a negative one means that the step gives out energy. Single points in PySCF, in a triple-zeta basis with diffuse functions (quadruple zeta for CCSD(T)), on ωB97X-D3(BJ) structures, with a shared spin–orbit shift and, unless the value is vertical, zero-point energy. A member may never have been made. Each ion has the lowest form that any start reached. Other isomers weren't searched for, and may lie lower. Thresholds of attachment aren't checked against measurements."], "members": [{"member": "e⁻ + SiH(NiPr2) → Si(NiPr2)⁻ + H", "note": "The singlet of Si(NiPr2)⁻ lies too close to its triplet to be sure of its spin.", "ωB97M-V": 3.22, "PBE0-D3(BJ)": 2.84, "r²SCAN-D4": 2.78, "B2GP-PLYP-D3(BJ)": 3.08, "CCSD(T)": 3.09}, {"member": "e⁻ + SiH2(NiPr2) → SiH(NiPr2)⁻ + H", "ωB97M-V": 2.03, "PBE0-D3(BJ)": 2.01, "r²SCAN-D4": 2.05, "B2GP-PLYP-D3(BJ)": 2.1, "CCSD(T)": 2.02}, {"member": "e⁻ + SiH3(NiPr2) → SiH2(NiPr2)⁻ + H", "ωB97M-V": 2.63, "PBE0-D3(BJ)": 2.56, "r²SCAN-D4": 2.6, "B2GP-PLYP-D3(BJ)": 2.71, "CCSD(T)": 2.65}], "agreement": {"margin": 0.05, "all methods": {"on_each_member's_sign": {"agree": 3, "disagree": 0}, "on_each_pair's_order": {"agree": 3, "disagree": 0}}, "PBE0-D3(BJ) against ωB97M-V": {"on_each_member's_sign": {"agree": 3, "disagree": 0}, "on_each_pair's_order": {"agree": 3, "disagree": 0}, "mean_difference": -0.157, "mean_absolute_difference_as_percent_of_the_mean_size": 6.0, "mean_absolute_difference_in_changes_between_members_as_percent_of_their_mean_size": 30.3}, "r²SCAN-D4 against ωB97M-V": {"on_each_member's_sign": {"agree": 3, "disagree": 0}, "on_each_pair's_order": {"agree": 3, "disagree": 0}, "mean_difference": -0.15, "mean_absolute_difference_as_percent_of_the_mean_size": 6.2, "mean_absolute_difference_in_changes_between_members_as_percent_of_their_mean_size": 38.7}, "B2GP-PLYP-D3(BJ) against ωB97M-V": {"on_each_member's_sign": {"agree": 3, "disagree": 0}, "on_each_pair's_order": {"agree": 3, "disagree": 0}, "mean_difference": 0.00333, "mean_absolute_difference_as_percent_of_the_mean_size": 3.7, "mean_absolute_difference_in_changes_between_members_as_percent_of_their_mean_size": 18.5}, "CCSD(T) against ωB97M-V": {"on_each_member's_sign": {"agree": 3, "disagree": 0}, "on_each_pair's_order": {"agree": 3, "disagree": 0}, "mean_difference": -0.04, "mean_absolute_difference_as_percent_of_the_mean_size": 2.0, "mean_absolute_difference_in_changes_between_members_as_percent_of_their_mean_size": 12.6}}}]}